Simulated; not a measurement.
{"formula": "Hf2BiAs", "space_group": "R3m", "property": "relaxed structure and formation energy", "method": {"name": "r²SCAN", "program": "our DFT code", "known_error": "On compounds other than oxides and halides in our tests, it missed measured formation enthalpies by 0.06 eV per atom and volumes by 1.6% on average. Its competing phases and elements may have used any of our builds. Put on one zero, their energies agreed within 0.13 meV per atom in nine of ten, but about one magnetic run in fifty ended in another state."}, "notes": ["A learned potential took the relaxation's first steps, and DFT finished it. No distortion of lower symmetry was looked for, except any that an order of spins or orbitals brings, so the crystal may be unstable against one.", "The hull is built from a list of measured and predicted phases of these elements, in the same method. Most of those were relaxed by a learned potential and then loosely by DFT, which in a few left the potential's cell as it was.", "In our tests the cohesive energies of 22 transition metals missed by 0.4 eV per atom on average, and a compound carries its elements' errors in proportion.", "Without spin–orbit coupling, which lowers free atoms of Tl, Pb, Bi and Po, the cohesive energy is too high.", "The states at the Fermi level are averaged over about 0.1 eV.", "A label such as Hf1 counts that element's sites, in the structure's order."], "values": {"formation_energy_eV_per_atom": -0.677, "energy_above_hull_meV_per_atom": 51, "cohesive_energy_eV_per_atom": 5.15, "band_gap_eV": 0.0, "states_at_fermi_level_per_eV_per_atom": 0.07, "unenhanced_sommerfeld_coefficient_mJ_per_K2_per_mol_of_atoms": 0.17, "density_g_per_cm3": 11.86, "volume_Å3_per_atom": 22.43, "magnetic_order": "none", "formation_energy_with_spin_orbit_eV_per_atom": -0.666, "band_gap_with_spin_orbit_eV": 0.0, "states_at_fermi_level_with_spin_orbit_per_eV_per_atom": 0.07, "dimensions_of_bonding": 3, "is_polar": true, "nearest_neighbours_Å": {"Hf–As": 2.64, "Hf–Bi": 3.0}, "neighbours": {"Hf1": "3 As at 2.64 Å, 3 Bi at 3.00 Å and 3 Hf at 3.63 Å", "Hf2": "3 As at 2.68 Å, 3 Bi at 3.02 Å and 3 Hf at 3.63 Å", "Bi": "6 Hf (3 at 3.00 and 3 at 3.02 Å) [trigonal prism]", "As": "6 Hf (3 at 2.64 and 3 at 2.68 Å) [AsHf₆ octahedron, angles 86 to 95°]"}, "shortest_distances_of_other_pairs_Å": {"Bi–Bi": 3.88}, "lowest_mixture_of_other_formulas": [{"formula": "Hf8Bi9", "space_group": "P4/nmm", "share_of_atoms": 0.472, "formation_energy_eV_per_atom": -0.245, "structure_is_by_analogy": true}, {"formula": "HfAs", "space_group": "P6_3/mmc", "share_of_atoms": 0.389, "formation_energy_eV_per_atom": -1.151, "structure_is_from": "the Materials Project"}, {"formula": "Hf3As2", "space_group": "Pnma", "share_of_atoms": 0.139, "formation_energy_eV_per_atom": -1.02, "structure_is_from": "the Materials Project"}], "energy_above_that_mixture_meV_per_atom": 28}, "structure": {"cell": {"a": 3.885, "c": 20.594}, "sites": [["Hf", "3a", 0, 0, 0], ["Hf", "3a", 0, 0, 0.1946], ["Bi", "3a", 0, 0, 0.4298], ["As", "3a", 0, 0, 0.5991]], "relaxed_in": "r²SCAN", "before_relaxation": {"source": "a calculated one from the Alexandria database", "space_group": "R3m", "cell": {"a": 3.899, "c": 20.72}, "sites": [["Hf", "3a", 0, 0, 0], ["Hf", "3a", 0, 0, 0.1955], ["Bi", "3a", 0, 0, 0.4305], ["As", "3a", 0, 0, 0.5993]]}}, "notes_on_the_results": {"notes": ["The values with spin–orbit coupling rest on a further run, with no atom moved. All the others leave it out. In our tests on six compounds, our DFT code and VASP differed by 0.01 eV per atom on average in the coupling's effect on the formation energy. The states vary steeply with energy near the Fermi level, so their average can be far from the density at that level itself.", "Through its 3 As, each Hf shares edges with 3 Hf, and corners with 9 Hf (Hf–As–Hf 93 to 179°). That count leaves out Bi.", "The formation energy is relative to hcp Hf, rhombohedral Bi and black As (not its usual form).", "The crystal lies 51 meV per atom above another structure of this formula, one from OQMD in space group P6_3/mmc. That structure has a formation energy of −0.728 eV per atom and 22.4 Å³ per atom, and is listed with 8 atoms in its primitive cell. On its own mesh of k-points, that structure's gap is zero in r²SCAN.", "No lower state came from starting with parallel spins.", "It has no gap, as the valence and conduction bands overlap, by at least 0.31 eV.", "With spin–orbit coupling it has no gap, as the valence and conduction bands overlap by at least 0.29 eV. Without it there is none, as they overlap by at least 0.31 eV. The two overlaps come from different k-points, so a change in them needn't all be the coupling's."]}, "run_times": {"relaxation_and_ground_state": ["The learned potential PET-MAD, first guess at the structure, which DFT may not use (4 atoms): 9 s on 4 vCPUs (AMD EPYC).", "Our DFT code, r²SCAN single point, 4 runs (4 atoms): from 8 s (392 k-points, light settings) to 16 s (392 k-points, spin-polarised, light settings) on 4 vCPUs (Intel Xeon), summing to 49 s.", "Our DFT code, r²SCAN relaxation (4 atoms, 500 k-points, 4 steps): 19 s on 4 vCPUs (Intel Xeon).", "Our DFT code, r²SCAN relaxation (4 atoms, 2,916 k-points, 4 steps): 25 s on 16 vCPUs (Intel Xeon).", "Our DFT code, r²SCAN single point with band energies, 3 runs (4 atoms, 500 k-points): from 15 s (bands at 22 k-points) to 22 s (bands at 266 k-points) on 4 vCPUs (Intel Xeon), summing to 53 s.", "Our DFT code, r²SCAN single point with band energies (4 atoms, 500 k-points, bands at 838 k-points): 10 s on 16 vCPUs (AMD EPYC).", "Our DFT code, r²SCAN single point with density of states (4 atoms, 1,728 k-points): 36 s on 4 vCPUs (Intel Xeon).", "Our DFT code, r²SCAN+SOC single point with density of states (4 atoms, 1,728 k-points): 71 s on 16 vCPUs (Intel Xeon).", "Our DFT code, r²SCAN+SOC single point with band energies (4 atoms, 1,728 k-points, bands at 11 k-points): 29 s on 16 vCPUs (AMD EPYC).", "Together these used 47 vCPU-minutes."]}}